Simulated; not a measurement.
{"formula": "Li2SiSe3", "space_group": "Cmc2_1", "property": "electric field gradients and quadrupole couplings", "method": {"name": "r²SCAN", "program": "dft", "known_error": "In our tests on 74 crystals, 83 quadrupole couplings of various elements lay typically 10% from the measured ones, and within 25% four times in five, though small ones can be far off."}, "notes": ["The gradients are for atoms at rest. Vzz is the tensor's principal value of largest size. A coupling is the size of eQVzz/h, for the isotope's tabulated quadrupole moment Q (Stone, IAEA, INDC(NDS)-0833, 2021). A site's number counts its element's sites in the structure's order.", "The remaining notes are on the crystal's structure and ground state.", "The gap in r²SCAN is typically 20 to 30% too narrow, by our tests."], "structure": {"cell": {"a": 12.222, "b": 7.115, "c": 6.362}, "sites": [["Li", "8b", 0.1649, 0.1526, 0], ["Si", "4a", 0, 0.3371, 0.4847], ["Se", "4a", 0, 0.3544, 0.8587], ["Se", "8b", 0.154, 0.1924, 0.3948]], "relaxed_in": "r²SCAN", "starting_structure": "a calculated one, made by putting other elements into a structure from the Materials Project or the Crystallography Open Database and relaxing it with the learned potential PET-OMat"}, "values": {"sites": {"Li": {"Vzz_1e21_V_per_m2": 0.062, "asymmetry": 0.35, "Vzz_axis": "towards a neighbouring Se", "isotope": "7Li", "quadrupole_coupling_size_MHz": 0.06, "highest_NQR_line_MHz": 0.031}, "Si": {"Vzz_1e21_V_per_m2": -3.33, "asymmetry": 0.73}, "Se1": {"Vzz_1e21_V_per_m2": -32.7, "asymmetry": 0.7}, "Se2": {"Vzz_1e21_V_per_m2": 31.3, "asymmetry": 0.03}}}, "ground_state": {"method": "r²SCAN", "program": "dft", "energy_above_hull_meV_per_atom": 9, "magnetic_order": "none"}, "notes_on_the_results": {"notes": ["The remaining notes are on the crystal's structure and ground state.", "An estimate puts this formula's other structure higher. It rests on a stored DFT result in the DFT code's r²SCAN+rVV10, shifted by a fit to the scale of the DFT code's r²SCAN. Only the shift depends on a structure that a learned potential relaxed."]}, "run_times": {"this_property": ["r²SCAN single point with electric field gradients (12 atoms, 126 k-points): 22 s on 4 vCPUs (Intel Xeon)."]}}